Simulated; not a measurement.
{"formula": "Tl2CaPbI6", "space_group": "R3", "property": "relaxed structure and formation energy", "method": {"name": "r²SCAN+rVV10", "program": "dft"}, "notes": ["A learned potential took the relaxation's first steps, and DFT finished it. No distortion of lower symmetry was looked for, except any that an order of spins or orbitals brings, so the crystal may be unstable against one.", "The values with spin–orbit coupling rest on a further run, with no atom moved. All the others leave it out. In our tests on four compounds of Pb, formation energies lay 0.12 eV per atom below measured enthalpies on average without the coupling, and 0.03 below with it.", "The hull is built from a list of measured and predicted phases of these elements, in the same method. Most of those were relaxed by a learned potential and then loosely by DFT, which in a few left the potential's cell as it was.", "Without spin–orbit coupling, which lowers free atoms of Tl, Pb, Bi and Po, the cohesive energy is too high.", "A label such as Tl1 counts that element's sites, in the structure's order.", "The formation energy is relative to hcp Tl, fcc Ca, fcc Pb and solid I₂.", "Our list of phases has no other structure of this formula, so none was compared.", "Without spin–orbit coupling, the gap in r²SCAN+rVV10 of a halide of Tl or Pb is typically about 10% too narrow.", "With spin–orbit coupling a gap in r²SCAN+rVV10 is usually too narrow, so it needn't be nearer the real one than the gap without."], "values": {"formation_energy_eV_per_atom": -1.017, "energy_above_hull_meV_per_atom": 54, "cohesive_energy_eV_per_atom": 2.89, "band_gap_eV": 3.28, "gap_is_direct": false, "least_direct_gap_eV": 3.33, "density_g_per_cm3": 5.37, "volume_Å3_per_atom": 43.84, "magnetic_order": "none", "formation_energy_with_spin_orbit_eV_per_atom": -0.949, "band_gap_with_spin_orbit_eV": 2.45, "least_direct_gap_with_spin_orbit_eV": 2.52, "dimensions_of_bonding": 3, "is_polar": true, "nearest_neighbours_Å": {"Ca–I": 3.1, "Pb–I": 3.19, "Tl–I": 3.46}, "neighbours": {"Tl1": "6 I (3 at 3.46 and 3 at 3.54 Å) [TlI₆ octahedron, angles 76 to 111°]", "Tl2": "6 I (3 at 3.47 and 3 at 3.55 Å) [TlI₆ octahedron, angles 75 to 111°]", "Ca": "6 I (3 at 3.10 and 3 at 3.13 Å) [CaI₆ octahedron, angles 87 to 95°]", "Pb": "6 I (3 at 3.19 and 3 at 3.23 Å) [PbI₆ octahedron, angles 87 to 96°]", "I1": "1 Ca at 3.10 Å, 1 Pb at 3.23 Å and 2 Tl at 3.47 and 3.54 Å", "I2": "1 Ca at 3.13 Å, 1 Pb at 3.19 Å and 2 Tl at 3.46 and 3.55 Å"}, "lowest_mixture_of_other_formulas": [{"formula": "TlCaI3", "space_group": "Cmcm", "share_of_atoms": 0.5, "formation_energy_eV_per_atom": -1.406, "structure_is_from": "the Materials Project"}, {"formula": "TlPbI3", "space_group": "Cmcm", "share_of_atoms": 0.5, "formation_energy_eV_per_atom": -0.735, "structure_is_from": "the Materials Project"}], "energy_above_that_mixture_meV_per_atom": 54}, "structure": {"cell": {"a": 8.464, "c": 21.197}, "sites": [["Tl", "3a", 0, 0, 0], ["Tl", "3a", 0, 0, 0.4968], ["Ca", "3a", 0, 0, 0.7047], ["Pb", "3a", 0, 0, 0.2057], ["I", "9b", 0.0597, 0.3379, 0.7808], ["I", "9b", 0.0639, 0.7126, 0.2823]], "relaxed_in": "r²SCAN+rVV10", "before_relaxation": {"source": "a calculated one from the Alexandria database", "space_group": "R3", "cell": {"a": 8.54, "c": 21.928}, "sites": [["Tl", "3a", 0, 0, 0], ["Tl", "3a", 0, 0, 0.4979], ["Ca", "3a", 0, 0, 0.7016], ["Pb", "3a", 0, 0, 0.2021], ["I", "9b", 0.0616, 0.3388, 0.7772], ["I", "9b", 0.066, 0.7152, 0.2797]]}}, "notes_on_the_results": {"notes": ["Through its 6 I, Tl1 shares a face with 1 Pb, edges with 3 Ca, and corners with 6 Tl (Tl–I–Tl 118 to 120°) and 3 Pb. Through its 6 I, Tl2 shares a face with 1 Ca, edges with 3 Pb, and corners with 6 Tl (Tl–I–Tl 118 to 120°) and 3 Ca. Through its 6 I, Ca shares a face with 1 Tl, edges with 3 Tl, and corners with 3 Tl and 6 Pb. Through its 6 I, Pb shares a face with 1 Tl, edges with 3 Tl, and corners with 3 Tl and 6 Ca.", "No moments survive from a start with parallel spins.", "The band gap is indirect, from Γ to the zone-boundary point k = (0, 0, 1.5). The least direct gap lies at the zone-boundary point k = (0, 0, 1.5). Here k is in the reciprocal axes of the conventional cell."], "on_the_method": {"known_error": "On compounds with a large volume per atom in our tests, it missed measured formation enthalpies by 0.06 eV per atom and volumes by 1.7% on average. Its competing phases and elements may have used any of our builds. Put on one zero, their energies agreed within 0.13 meV per atom in nine of ten, but about one magnetic run in fifty ended in another state."}}, "run_times": {"relaxation_and_ground_state": ["The learned potential PET-MAD, first guess at the structure, which DFT may not use (10 atoms): 10 s on 4 vCPUs (Intel Xeon).", "r²SCAN+rVV10 single point, 2 runs (10 atoms): 12 s (16 k-points) and 28 s (3×3×3 k-mesh, spin-polarised) on 4 vCPUs (Intel Xeon).", "r²SCAN+rVV10 relaxation, 2 runs (10 atoms): 13 s (98 k-points, 2 steps) and 16 s (3×3×3 k-mesh, 6 steps) on 16 vCPUs (Intel Xeon).", "r²SCAN+rVV10 single point with band energies, 2 runs (10 atoms, 3×3×3 k-mesh): 5 s (bands at 29 k-points) and 15 s (bands at 43 k-points) on 16 vCPUs.", "r²SCAN+rVV10 single point with band energies (10 atoms, 3×3×3 k-mesh, bands at 15 k-points): 32 s on 4 vCPUs (Intel Xeon).", "r²SCAN+rVV10+SOC single point with band energies, 2 runs (10 atoms, 16 k-points): 14 s (with a search for the band edges over many further k-points) and 21 s (bands at 8 k-points) on 16 vCPUs (Intel Xeon).", "Together these used 28 vCPU-minutes."]}}